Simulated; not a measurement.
{"formula": "PbTe", "space_group": "Fm-3m", "property": "the electronic permittivity and Born charges in a chosen functional, on the same structure", "method": {"name": "the electrons' response, starting from the crystal as relaxed in r²SCAN+rVV10", "program": "our DFT code", "settings": {"functional": "hse06"}, "run_in": "HSE06", "as_run": ["Our DFT code calculated the response to a field by perturbation theory in HSE06, on the structure from r²SCAN+rVV10."], "by_quantity": ["birefringence: HSE06, on the structure from r²SCAN+rVV10, of the electrons alone, at long wavelengths; in size", "electronic permittivity: HSE06, on the structure from r²SCAN+rVV10", "refractive index: HSE06, on the structure from r²SCAN+rVV10, of the electrons alone, at long wavelengths"], "in_general": "Perturbation theory in the chosen functional, with no U, gives the electrons' response to a uniform field, with local fields and exchange and correlation. The structure and magnetic order stay the ground state's, so a difference between functionals is the electrons' alone. Against about 20 crystals' measurements, the mean permittivity in PBEsol was typically 10% high, in r²SCAN 4% high and in HSE06 2% off, more at narrow gaps. Our DFT code, or in a repeat VASP, gives the permittivity and the Born charges, and our own scripts impose the crystal's symmetry and the charges' sum rule, and take square roots for the indices."}, "notes": ["Our DFT code calculated the response to a field by perturbation theory in HSE06, on the structure from r²SCAN+rVV10."], "values": {"electronic_permittivity_in_HSE06": 22.11, "refractive_index_in_HSE06": 4.702, "birefringence_in_HSE06": 0}, "structure": {"cell": {"a": 6.492}, "sites": [["Pb", "4a", 0, 0, 0], ["Te", "4b", 0.5, 0.5, 0.5]], "relaxed_in": "r²SCAN+rVV10", "starting_structure": "a measured one from the Crystallography Open Database"}, "notes_on_the_results": {"notes": ["Electronic permittivity ε∞, with the ions held: 22.11. Well below the gap and above the vibrations, the mean gives a refractive index of 4.702.", "Born charges in e, as means over directions: Pb +5.72, Te −5.72."]}, "run_times": {"this_calculation": ["Our DFT code, HSE06 single point (2 atoms, 5×5×5 k-mesh): 28 s on 16 vCPUs (Intel Xeon).", "Our DFT code, HSE06 DFPT permittivity and Born charges with their ground state (2 atoms, 5×5×5 k-mesh, 10×10×10 non-uniform k-mesh for the field's response in a reduced basis, 3×3×3 k-mesh for the exact exchange in that response): 52 s on 16 vCPUs (Intel Xeon).", "Together these used 21 vCPU-minutes."]}}